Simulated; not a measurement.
{"property": "adsorption energy", "adsorbate": "AlMe2(OiPr)", "adsorbate_name": "isopropoxodimethylaluminium", "adsorbate_formula": "C5H13AlO", "surface": "bare Cu₂O(111)", "series": ["Adsorption of compounds of Al on bare Cu₂O(111), changing the ligands", "Adsorption of AlMe2(OiPr) on bare oxides, changing the oxide"], "definition": "The energy of the slab with one adsorbate, less those of the relaxed clean slab and the free adsorbate, so that a negative one means binding. It has no zero-point, thermal or spin–orbit term.", "method": "Plane-wave PAW DFT, with a dipole correction and Gaussian smearing of 0.01 eV, extrapolated to none. r²SCAN+rVV10 relaxed the slabs at a cutoff of 570 eV with the Γ point. rev-vdW-DF2, RPBE-D3, HSE06-D3 and ωB97M-V are self-consistent single points on those structures, at 510 eV (570 for ωB97M-V). D3 is the dftd3 library's, with zero damping for RPBE and Becke–Johnson damping for HSE06. The free adsorbate is in a box, at Γ, relaxed from a conformer that the learned potential OrbMol chose. The DFT code's cutoffs are the middle of a smooth edge, and its single points have its search for lower electronic states. The slab's runs have no spin, and that with the adsorbate was tested for a magnetic state.", "slab": "The slab was cut from the bulk crystal, with 4 trilayers, of which the lowest 2 are held. Its back is bare and relaxed. Its cell has 32 O and 64 Cu, and one adsorbate on one side, which is 0.81 per nm².", "search": "The learned potential PET-MAD with D3 and another learned potential proposed poses from 240 starts and 48 further moves. DFT took a few steps in 12 trials, and went on to relax 5. The search was for the whole molecule, and didn't look for its reactions, whose products may lie much lower. Starts were put in contact, so a barrier may lie between the gas and a structure here.", "known_errors": "Against 25 measured energies of small molecules on bare MgO, TiO₂ and ZnO, r²SCAN+rVV10 passed our check. It missed them by 0.12 eV on average (20% of their mean), always binding too strongly, and changes between like cases by 0.08 eV (23%). The other methods' errors in the energies were 9% in rev-vdW-DF2, 17% in RPBE-D3, 24% in HSE06-D3 and 19% in ωB97M-V. None of those adsorbates had Al, so this case counts as unchecked. In 76 adsorptions of molecules on silicon and, less often, its oxide and nitride, mostly weak ones, the mean differences from our values corrected to CCSD(T) were 8% (0.05 eV) for r²SCAN+rVV10, 10% for rev-vdW-DF2, 12% for ωB97M-V, 15% for RPBE-D3 and 17% for HSE06-D3. In 70 random cases, two searches that were at least as thorough as this one differed by over 0.05 eV in five (by up to 1.2 eV, or about 50%), and in a sixth only one of them found a minimum with the molecule whole. So a lower structure is missed in a few per cent or more. In 25 cases, 1.3 to 2 times the area moved the energy by 0.02 eV on average (1%), and 0.19 at most. In 27 cases on nine crystalline faces, a slab half as thick again moved it by 0.01 eV on average (1%) and 0.08 at most, but on rutile TiO₂(110) the thickness moved it by up to 0.3 eV (12%).", "notes": ["This is the stoichiometric face, whose singly bonded Cu have sunk sideways, 1.6 Å from their sites, and move easily. A face without them may be more stable, and wasn't tried.", "The energies count from a single molecule, but its vapour can be largely dimers or larger clusters, from which it would bind less strongly.", "Relaxed again without the adsorbate, the slab ended 0.11 eV below its first form in r²SCAN+rVV10, and the energies count from that lower one. The search was then made again on the lowered slab, and its counts are of that second one."], "adsorption_energy_eV": {"r²SCAN+rVV10": -3.07, "rev-vdW-DF2": -2.62, "RPBE-D3": -2.86, "HSE06-D3": -3.38, "ωB97M-V": -3.32}, "agreement": "The 5 functionals agree on the sign. They span 0.76 eV, or 25% of r²SCAN+rVV10's value.", "lower_product_from_another_start": {"about": "So in r²SCAN+rVV10 the whole adsorbate is at best metastable. The barrier to this wasn't calculated and may be high, and other products may lie lower.", "binding": "It is split into C4H10AlO (bonded to the surface's Cu and O) and CH3 (bonded to the surface's O). Within the adsorbate 1 Al–C bond opened. Within the slab 4 Cu–O bonds opened and 2 Cu–O bonds formed.", "energy_from_the_same_zero_eV": {"r²SCAN+rVV10": -3.72, "rev-vdW-DF2": -3.36, "RPBE-D3": -3.87, "HSE06-D3": -4.05, "ωB97M-V": -3.73}}, "log10_of_the_desorption_rate_per_s": {"about": "Only an estimate, which takes the binding energy for the barrier. Its prefactor of 1e16 per second is assumed, and could be off by two or three powers of ten. Each 0.1 eV of error in the energy is about another, and r²SCAN+rVV10 mostly binds too strongly, so the true rate is probably higher, and may lie outside the range. A reaction may come first.", "150 °C": {"r²SCAN+rVV10": -21, "range_over_the_functionals": [-24, -15]}, "300 °C": {"r²SCAN+rVV10": -11, "range_over_the_functionals": [-14, -7]}}, "in_r²SCAN+rVV10": {"geometry": {"about": "A bond here is a distance within 0.4 Å of the sum of two covalent radii, or 0.3 Å with H.", "binding": "Its O is bonded to 1 Cu of the surface; its Al is bonded to 1 O of the surface.", "bonds_to_the_surface": {"adsorbate O (which had bonds to 1 C and 1 Al) to surface Cu (which had bonds to 1 O)": {"ang": [1.88], "bond_index_ICOBI": [0.33]}, "adsorbate Al (which had bonds to 2 C and 1 O) to surface O (which had bonds to 3 Cu)": {"ang": [1.85], "bond_index_ICOBI": [0.53]}}, "height_of_its_lowest_O_over_the_outermost_O_ang": 1.26, "its_most_changed_bonds_free_and_adsorbed_ang": {"Al–O": [[1.698, 1.84]], "C–O": [[1.416, 1.453]], "Al–C": [[1.94, 1.968], [1.949, 1.962]]}, "largest_move_in_the_slab_but_for_H_ang": {"Cu": 0.83}, "shortest_distance_to_its_periodic_images_ang": 5.39}, "parts_of_the_energy_eV": {"straining_the_slab": 0.56, "straining_the_adsorbate": 0.91, "between_its_periodic_images_without_the_slab": -0.01, "joining_the_two_in_those_shapes": -4.53}, "rVV10's_term_within_the_whole_eV": -0.57, "bader_charges_e": {"net_on_the_adsorbate's_atoms": 0.12, "at_its_closest_bonds_before_and_after": {"adsorbate O (which had bonds to 1 C and 1 Al)": [-1.43, -1.31], "surface Cu (which had bonds to 1 O)": [0.33, 0.6], "adsorbate Al (which had bonds to 2 C and 1 O)": [2.4, 2.46], "surface O (which had bonds to 3 Cu)": [-1.07, -1.32]}}, "dipole_of_the_free_adsorbate_debye": 0.88, "shift_of_the_vacuum_level_on_adsorption_eV": -0.14, "other_relaxed_structures": [{"binding": "Its O is bonded to 1 Cu of the surface; its Al is bonded to 1 O of the surface.", "closest_bonds": ["adsorbate O (which had bonds to 1 C and 1 Al) to surface Cu (which had bonds to 1 O), 1.87 Å", "adsorbate Al (which had bonds to 2 C and 1 O) to surface O (which had bonds to 3 Cu), 1.85 Å"], "energy_from_the_same_zero_eV": -3.03}, {"binding": "Its O is bonded to 1 Cu of the surface; its Al is bonded to 1 O of the surface; 1 of its C is bonded to 1 Cu of the surface; 2 of its H are each bonded to 1 Cu of the surface.", "closest_bonds": ["adsorbate O (which had bonds to 1 C and 1 Al) to surface Cu (which had bonds to 1 O), 1.92 Å", "adsorbate Al (which had bonds to 2 C and 1 O) to surface O (which had bonds to 3 Cu), 1.81 Å"], "energy_from_the_same_zero_eV": -3.02}], "structure": {"about": "In Å, from the slab's nearest atom, with z along the outward normal.", "cell_ang": [[11.965, 0.0, 0.0], [-5.982, 10.362, 0.0], [0.0, 0.0, 33.0]], "adsorbate": ["Al -0.52 0.18 1.76", "C -0.96 -1.62 2.42", "H -0.17 -2.35 2.18", "H -1.89 -2.02 1.98", "H -1.09 -1.67 3.51", "C 0.83 1.30 2.65", "H 1.81 0.81 2.65", "H 0.60 1.51 3.70", "H 0.97 2.27 2.16", "C -4.28 1.28 2.41", "C -2.81 1.52 2.63", "C -2.49 2.96 2.98", "O -2.07 1.12 1.44", "H -4.85 1.52 3.31", "H -4.49 0.24 2.14", "H -4.65 1.92 1.61", "H -2.46 0.86 3.44", "H -2.97 3.23 3.91", "H -1.41 3.09 3.09", "H -2.84 3.62 2.19"], "nearest_atoms_of_the_slab": ["O 0.00 0.00 0.00", "Cu -2.69 1.43 -0.30", "O -3.38 4.56 0.15", "Cu -4.84 3.71 -0.44", "O -6.23 -0.73 0.26", "Cu -6.38 0.93 -0.45", "Cu -1.46 -0.91 -0.76", "Cu 0.01 1.73 -0.71", "Cu -1.78 4.10 -0.57", "Cu -4.69 -1.32 -0.44", "O -3.00 -1.93 -0.86", "Cu -2.94 -3.71 -0.37", "O -6.33 2.72 -0.89", "Cu 1.36 -1.11 -0.53", "Cu 1.54 4.39 -0.41", "O -0.04 3.57 -0.86", "O -3.27 1.58 -2.06", "Cu 3.14 0.56 -0.90", "Cu -3.50 6.23 -0.51", "Cu -0.08 -4.64 -0.92", "O -2.90 -5.37 0.31"]}}, "orbital_levels_from_the_vacuum_eV": {"about": "A thin slab's edges differ from a thick crystal's, and may be those of either face. An empty level within 1.2 eV of the vacuum is left out.", "r²SCAN+rVV10": {"free_adsorbate": {"highest_filled": -6.43}, "clean_slab_on_the_mesh": {"highest_filled": -5.04, "lowest_empty": -4.18}, "with_the_adsorbate_on_the_mesh": {"highest_filled": -4.89, "lowest_empty": -3.98, "shares_of_those_on_the_adsorbate": [0.0, 0.01]}}, "HSE06": {"free_adsorbate": {"highest_filled": -7.13}, "clean_slab_on_the_mesh": {"highest_filled": -5.63, "lowest_empty": -3.61}, "with_the_adsorbate_on_the_mesh": {"highest_filled": -5.59, "lowest_empty": -3.51, "shares_of_those_on_the_adsorbate": [0.0, 0.01]}}}, "runs_below": "They are those on the slab with its adsorbate, and any that ran out of memory. The references' had like inputs, and are left out with their warnings. The first steps were stopped after six on purpose, which the DFT code can call a failure.", "run_times": ["run in the DFT code that needed more memory, 9 runs: 39 to 2,456 s each on 8 vCPUs (AMD EPYC, Intel Xeon).", "relaxations with a learned potential, and not DFT, 2 runs (116 atoms): 37 to 50 s each on one shared H100.", "search for poses with the learned potential PET-MAD-S 1.6.0 and D3, 2 runs (116 atoms): 1,603 to 1,760 s each on 16 vCPUs (AMD EPYC).", "r²SCAN+rVV10 first steps from several poses in the DFT code, 7 runs (116 atoms): 292 to 1,878 s each on 8 vCPUs (AMD EPYC, Intel Xeon).", "r²SCAN+rVV10 relaxation, 9 runs (116 atoms): 61 to 1,191 s each on 8 vCPUs (AMD EPYC, Intel Xeon).", "r²SCAN+rVV10 single point, 5 runs (116 atoms): 168 to 933 s each on 16 vCPUs (AMD EPYC, Intel Xeon).", "rev-vdW-DF2 and RPBE single points, 2 runs (116 atoms): 114 to 159 s each on 8 vCPUs (AMD EPYC, Intel Xeon).", "HSE06 single point, 2 runs (116 atoms): 1,001 to 1,952 s each on 8 vCPUs (AMD EPYC, Intel Xeon).", "ωB97M-V single point, 2 runs (116 atoms): 1,806 to 3,604 s each on 16 vCPUs (AMD EPYC, Intel Xeon)."]}